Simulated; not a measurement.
{"formula": "Rh9IrZn2", "space_group": "P4/mmm", "property": "plasma frequency and Fermi velocity", "method": {"name": "r²SCAN", "program": "The DFT code and BoltzTraP2 26.3.1", "known_error": "In our tests on 28 metals, its plasma frequencies missed the measured ones by 13% in the median and were mostly too high, most of all in the magnets Fe and FeSn, at 1.7 and 2.6 times the measured."}, "notes": ["BoltzTraP2 interpolated the bands from 1944 irreducible k-points. The sums over the Fermi surface are at 300 K, without spin–orbit coupling. The plasma frequency is Drude's, unscreened. All electrons are taken to have one mean free path λ, which isn't calculated. Correlations that make electrons heavier are left out."], "values": {"plasma_frequency_eV": 4.71, "rms_fermi_velocity_1e5_m_per_s": 3.43, "resistivity_times_mean_free_path_1e-16_ohm_m2": 8.3, "lowest_plasma_frequency_eV": 3.76, "highest_plasma_frequency_eV": 5.12, "resistivity_times_mean_free_path_along_best_axis_1e-16_ohm_m2": 7.15, "resistivity_times_mean_free_path_along_worst_axis_1e-16_ohm_m2": 12.2}, "structure": {"cell": {"a": 3.8, "c": 11.403}, "sites": [["Rh", "1a", 0, 0, 0], ["Rh", "2e", 0, 0.5, 0.5], ["Rh", "2g", 0, 0, 0.3334], ["Rh", "4i", 0, 0.5, 0.1648], ["Ir", "1c", 0.5, 0.5, 0], ["Zn", "2h", 0.5, 0.5, 0.335]], "relaxed_in": "r²SCAN", "starting_structure": "a calculated one from the Alexandria database"}, "ground_state": {"method": "r²SCAN", "program": "dft", "energy_above_hull_meV_per_atom": 49, "magnetic_order": "none"}, "notes_on_the_results": {"notes": ["The plasma frequency is 5.12 eV in the ab plane and 3.76 along c, with a root mean square of 4.71. On their own k-mesh, these sums have 0.99 states per eV and atom at the Fermi level.", "The resistivity times λ is 7.15 × 10⁻¹⁶ Ω m² in the ab plane and 12.2 along c, with a harmonic mean of 8.30."]}, "run_times": {"this_property": ["r²SCAN single point with band energies (12 atoms, 256 k-points, bands at 56 k-points): 29 s on 4 vCPUs (Intel Xeon).", "r²SCAN single point with band energies, 10 runs (12 atoms, 256 k-points): from 14 s (bands at 126 k-points) to 68 s (bands at 320 k-points) on 16 vCPUs, summing to 5.5 min.", "BoltzTraP2, band interpolation and Boltzmann transport, 5 runs (12 atoms, 15 bands): from 4 s (56 irreducible k-points) to 41 s (1,944 irreducible k-points) on 4 vCPUs (AMD EPYC), summing to 70 s.", "Together these used 95 vCPU-minutes."]}}